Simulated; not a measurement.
{"formula": "La2Mn3Sb3O14", "space_group": "C2/m", "property": "effective masses", "method": {"name": "r²SCAN+U without spin–orbit coupling or phonons, as the bare bands' conductivity masses, averaged over each edge's carriers at 300 K", "program": "The DFT code and BoltzTraP2 26.3.1", "known_error": "We have no test on magnets, whose masses depend strongly on the functional and the U."}, "notes": ["A carrier's mass is the harmonic mean over directions.", "The distance to the next band is the least at one k-point, among the states within 0.1 eV of the edge.", "The masses are averaged over magnetic domains.", "A density-of-states mass is that of one band with both spins which would hold as many carriers.", "The moments are held in their order, which a real crystal may have lost at 300 K. Another order, even of nearly the same energy, can halve or double a heavy mass.", "These masses can depend strongly on the U, and with the same U two codes differed by a quarter in one of our tests. Real carriers in such a crystal may hop as small polarons, which are left out.", "Coordinates of k are in the reciprocal axes of the conventional cell.", "The remaining notes are on the crystal's structure and ground state.", "In our tests on oxides of divalent Mn or Ni, the gap in r²SCAN with a U was mostly too narrow, by up to 1.8 eV.", "r²SCAN+U can choose the wrong magnetic order, or give one to a crystal that really has none."], "caution": "Some of these results are doubtful; see the notes after them.", "values": {"electron_mass_mₑ": 2.2, "electron_masses_by_direction_mₑ": {"normal to the ab plane": 1.4, "along b": 2.1, "along a": 6.3}, "electron_density_of_states_mass_mₑ": 2.2, "effective_density_of_conduction_states_at_300_K_per_cm3": 8e+19, "conduction_bottom_at": "near k = (0.31, 0, −0.56)", "distance_to_the_next_conduction_band_of_its_spin_eV": 1.57, "distance_to_the_conduction_bottom_of_the_other_spin_eV": 0.52, "hole_mass_mₑ": 2.6, "hole_masses_by_direction_mₑ": {"at 14° from the normal to the bc plane": 1.4, "along b": 3.4, "at 14° from c": 8.2}, "hole_density_of_states_mass_mₑ": 1.8, "effective_density_of_valence_states_at_300_K_per_cm3": 6.1e+19, "valence_top_at": "Γ", "distance_to_the_next_valence_band_of_its_spin_eV": 0.52, "distance_to_the_valence_top_of_the_other_spin_eV": 0.51}, "structure": {"cell": {"a": 12.683, "b": 7.364, "c": 7.272, "beta": 124.67}, "sites": [["La", "2a", 0, 0, 0], ["La", "2c", 0, 0, 0.5], ["Mn", "2b", 0, 0.5, 0], ["Mn", "4f", 0.25, 0.25, 0.5], ["Sb", "2d", 0, 0.5, 0.5], ["Sb", "4e", 0.25, 0.25, 0], ["O", "4i", 0.1452, 0, 0.398], ["O", "4i", 0.1749, 0, 0.9169], ["O", "4i", 0.4321, 0, 0.6849], ["O", "8j", 0.1241, 0.3005, 0.6731], ["O", "8j", 0.1287, 0.2908, 0.076]], "relaxed_in": "r²SCAN+U (U = 1.7 eV on Mn)", "starting_structure": "a calculated one from the Materials Project"}, "ground_state": {"method": "r²SCAN+U", "program": "dft", "energy_above_hull_meV_per_atom": 46, "magnetic_order": "ferrimagnetic", "kind_of_order_is_decided_in_this_method": false}, "notes_on_the_results": {"notes": ["HSE06 puts the conduction bottom at zone-boundary point k = (0, 0, 0.5), so the electrons' masses may differ from these.", "The gap of these bands, 1.05 eV, is well under HSE06's, 2.42, but HSE06 can overstate the gaps of such compounds, so either may be the nearer.", "The remaining notes are on the crystal's structure and ground state.", "The magnetic order is undecided, since the lowest states are too close to rank with confidence.", "The gap depends on the order: in r²SCAN+U and on the same k-points, another state, with opposed spins and no net moment, has a gap that is 0.16 eV wider."]}, "run_times": {"this_property": ["r²SCAN+U single point with band energies, 6 runs (22 atoms, 144 k-points, spin-polarised): from 29 s (bands at 1 k-point) to 89 s (bands at 320 k-points) on 16 vCPUs (AMD EPYC), summing to 6.2 min.", "BoltzTraP2, band interpolation and Boltzmann transport (22 atoms, 2 bands, 611 irreducible k-points): 5 s on 4 vCPUs (Intel Xeon).", "Together these used 99 vCPU-minutes."]}}